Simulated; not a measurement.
{"formula": "Ba3V2O8", "space_group": "R-3m", "property": "the optical frequencies, with the atoms that move in each", "method": {"name": "lattice dynamics at Γ, starting from the crystal as relaxed in HSE06+D3", "program": "our DFT code", "run_in": "HSE06+D3", "as_run": ["Our DFT code calculated the vibrations at Γ by perturbation theory in HSE06+D3, for the relaxed crystal. The force constants come from a coarser k-mesh than usual, and are corrected by the change that r²SCAN shows between the two."], "in_general": "The harmonic frequencies at the zone centre of the primitive cell are calculated in the ground state's own method and magnetic order, for a metal or an insulator. They leave out the longitudinal shift, anharmonicity and the rest of the zone, so they can't show that a crystal is stable. Against 15 or more crystals' measurements, r²SCAN's and HSE06's highest frequency was typically 2 or 3% off, more if soft. Our DFT code gives the force constants, or VASP the forces on displaced atoms, from which our own scripts take them. The scripts impose the crystal's symmetry and the acoustic sum rule, and find the modes."}, "notes": ["Our DFT code calculated the vibrations at Γ by perturbation theory in HSE06+D3, for the relaxed crystal. The force constants come from a coarser k-mesh than usual, and are corrected by the change that r²SCAN shows between the two."], "structure": {"cell": {"a": 5.72, "c": 21.093}, "sites": [["Ba", "3a", 0, 0, 0], ["Ba", "6c", 0, 0, 0.2048], ["V", "6c", 0, 0, 0.4069], ["O", "6c", 0, 0, 0.3273], ["O", "18h", 0.1613, 0.8387, 0.5658]], "relaxed_in": "HSE06+D3", "starting_structure": "a measured one from the Crystallography Open Database"}, "values": {"lowest_optical_vibration_at_Γ_in_cm⁻¹": 44, "highest_vibration_at_Γ_without_the_longitudinal_shift_in_cm⁻¹": 911}, "notes_on_the_results": {"notes": ["Optical vibrations at Γ in cm⁻¹, each with the element that has the largest share of its kinetic energy: 44 (×2, 66% Ba), 98 (100% O), 106 (×2, 96% Ba), 107 (×2, 52% Ba), 111 (92% Ba), 120 (100% O), 135 (×2, 57% O), 142 (99% Ba), 171 (36% Ba), 172 (×2, 77% O), 175 (×2, 98% O), 190 (50% V), 338 (×2, 100% O), 356 (×2, 87% O), 368 (×2, 85% O), 387 (79% O), 391 (×2, 79% O), 435 (91% O), 815 (×2, 64% O), 820 (×2, 63% O), 850 (72% O), 873 (64% O), 901 (100% O), 911 (96% O). In a polar crystal these are the transverse frequencies.", "Each element's frequency in cm⁻¹, if one of its atoms moved in every primitive cell, all in step, with the other atoms held, as a root mean square over sites and directions: Ba 104, V 535 and O 488. The root mean square of all the frequencies at Γ, with the three acoustic ones as zero, is 439 cm⁻¹."]}, "run_times": {"this_calculation": ["Our DFT code, HSE06+D3 DFPT Γ-point phonons with their ground state (13 atoms, 25 k-points): 2.5 min on 16 vCPUs (Intel Xeon).", "Our DFT code, r²SCAN DFPT Γ-point phonons with their ground state, 2 runs (13 atoms): 7 s (25 k-points) and 21 s (4×4×4 k-mesh) on 16 vCPUs.", "Together these used 48 vCPU-minutes."]}}